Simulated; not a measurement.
{"formula": "C8H8N2S", "space_group": "P-1", "property": "spin–orbit splittings at the band edges", "method": {"name": "r²SCAN with spin–orbit coupling", "program": "dft", "known_error": "In our tests on 11 semiconductors with no atom heavier than tellurium, r²SCAN's split-off energies were typically 5% under the measured ones (in Carrier and Wei, arXiv:cond-mat/0403409), while its gaps are usually too narrow, and its spin splittings have had only one test against measurement (Sakano et al., arXiv:1205.3005)."}, "notes": ["The bands, and so the gap, were made self-consistent with spin–orbit coupling, with no atom moved.", "The crystal has an inversion, which with time reversal keeps every level twofold, so no band's spins are split.", "Coordinates of k are in the reciprocal axes of the conventional cell.", "The remaining notes are on the crystal's structure and ground state.", "In a crystal of molecules, the gap in r²SCAN+rVV10 was typically 35 to 45% narrower than by G₀W₀ in our tests."], "structure": {"cell": {"a": 6.677, "b": 7.496, "c": 7.931, "alpha": 72.67, "beta": 80.84, "gamma": 90.18}, "sites": [["C", "2i", 0.0265, 0.3527, 0.2244], ["C", "2i", 0.0439, 0.6981, 0.5783], ["C", "2i", 0.0832, 0.1935, 0.5435], ["C", "2i", 0.1578, 0.8052, 0.2198], ["C", "2i", 0.2454, 0.8435, 0.0415], ["C", "2i", 0.2829, 0.6958, 0.3403], ["C", "2i", 0.2867, 0.1403, 0.4714], ["C", "2i", 0.4631, 0.6527, 0.251], ["H", "2i", 0.0438, 0.2268, 0.1816], ["H", "2i", 0.0837, 0.5614, 0.8456], ["H", "2i", 0.1748, 0.4287, 0.1854], ["H", "2i", 0.1884, 0.9279, 0.9242], ["H", "2i", 0.2779, 0.0718, 0.3687], ["H", "2i", 0.3516, 0.047, 0.5804], ["H", "2i", 0.3903, 0.2642, 0.4087], ["H", "2i", 0.416, 0.4285, 0.6931], ["N", "2i", 0.0262, 0.1403, 0.7178], ["N", "2i", 0.2219, 0.6443, 0.5212], ["S", "2i", 0.4729, 0.7447, 0.0264]], "relaxed_in": "r²SCAN+rVV10", "starting_structure": "a measured one from the Crystallography Open Database"}, "values": {"r²SCAN_gap_without_the_coupling_eV": 2.29, "r²SCAN_gap_with_the_coupling_eV": 2.29, "valence_top_at": "near k = (−0.08, 0.5, 0.38)", "conduction_bottom_at": "zone-boundary point k = (0.5, −0.5, 0)", "valence_spin_splitting_meV": 0, "valence_spin_splitting_coefficient_α_eV_Å": 0, "conduction_spin_splitting_meV": 0, "conduction_spin_splitting_coefficient_α_eV_Å": 0}, "ground_state": {"method": "r²SCAN+rVV10", "program": "dft", "energy_above_hull_meV_per_atom": 224, "magnetic_order": "none"}, "notes_on_the_results": {"notes": ["Without the coupling, neither edge is a threefold level that lies clear of the other bands, so no split-off energy is given.", "The remaining notes are on the crystal's structure and ground state.", "Its volume ends 8% smaller than in the measured structure from which it began. The calculation leaves out thermal and zero-point expansion."]}, "run_times": {"this_property": ["r²SCAN single point, 2 runs (38 atoms): 6 s (30 k-points) and 14 s (96 k-points) on 16 vCPUs (Intel Xeon).", "r²SCAN single point with band energies, 3 runs (38 atoms, 30 k-points): from 6 s (bands at 59 k-points) to 16 s (bands at 125 k-points) on 16 vCPUs, summing to 37 s.", "r²SCAN+SOC single point with band energies (38 atoms, 30 k-points, with a search for the band edges over many further k-points): 24 s on 16 vCPUs (Intel Xeon).", "Together these used 22 vCPU-minutes."]}}